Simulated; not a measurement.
{"formula": "Cs5Cu3I2Cl6", "space_group": "Cmcm", "property": "band gap under pressure", "method": {"name": "r²SCAN+rVV10, from cells of slightly less and more volume with the shape and atoms relaxed, at 0 K", "program": "dft", "known_error": "In our tests of r²SCAN on nine mostly stiff crystals without moments, the gap's dE/d ln V was on average 1.0 eV from the measured one and its dE/dP 7 meV per GPa, though a soft crystal's error per GPa can be many times that."}, "notes": ["The slopes leave out spin–orbit coupling, which can change them.", "The remaining notes are on the crystal's structure and ground state.", "r²SCAN+rVV10 puts Cu's and Ag's filled d levels too high, so such a compound's gap is typically 1 to 2 eV too narrow, and can close."], "caution": "Some of these results are doubtful; see the notes after them.", "values": {"gap_slope_with_pressure_meV_per_GPa": 145, "gap_slope_with_log_volume_eV": -2.89, "least_direct_gap_slope_with_log_volume_eV": -2.89, "hydrostatic_bulk_modulus_GPa": 19.9}, "structure": {"cell": {"a": 16.651, "b": 9.073, "c": 13.749}, "sites": [["Cs", "4c", 0, 0.1883, 0.25], ["Cs", "8e", 0.3491, 0, 0], ["Cs", "8g", 0.2, 0.8475, 0.25], ["Cu", "4c", 0, 0.6438, 0.25], ["Cu", "8e", 0.1028, 0, 0], ["I", "8f", 0, 0.1834, 0.5913], ["Cl", "8g", 0.114, 0.5075, 0.25], ["Cl", "16h", 0.1742, 0.1475, 0.1013]], "relaxed_in": "r²SCAN+rVV10", "starting_structure": "a measured one from the Crystallography Open Database"}, "ground_state": {"method": "r²SCAN+rVV10", "program": "dft", "energy_above_hull_meV_per_atom": 0, "band_gap_eV": 2.65, "band_gap_with_spin_orbit_eV": 2.63, "magnetic_order": "none"}, "notes_on_the_results": {"notes": ["With 2% less and more volume (steps of 0.02 in ln V), and the shape and atoms relaxed, the pressure changes by +0.42 and −0.38 GPa, which is a bulk modulus of 19.9 GPa. Each 1% of volume changes a by 0.31%, b by 0.26% and c by 0.43%.", "The r²SCAN+rVV10 gap changes by +59 meV when squeezed and by −57 meV when stretched, so dE/d ln V is −2.89 eV and dE/dP is 144.9 meV per GPa.", "The gap stays direct, so the least direct gap has nearly the same slope.", "Its elastic constants didn't settle whether the structure is mechanically stable, and these results are for it with its symmetry kept."]}, "run_times": {"this_property": ["r²SCAN+rVV10 relaxation in a fixed cell, 6 runs (32 atoms, 48 k-points): from 40 s (2 steps) to 83 s (4 steps) on 16 vCPUs (Intel Xeon), summing to 5.6 min.", "r²SCAN+rVV10 single point with band energies, 3 runs (32 atoms, 16 k-points, bands at 16 k-points): 18 to 23 s each on 16 vCPUs (Intel Xeon), summing to 59 s.", "Together these used 1.8 vCPU-hours."]}}